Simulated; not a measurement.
{"formula": "Cs2KNp2O7", "space_group": "P2_1", "property": "relaxed structure and formation energy", "method": {"name": "r²SCAN", "program": "dft", "known_error": "On compounds of Pa to Cm in our tests, with or without rVV10, it missed over 50 measured formation enthalpies by 0.07 to 0.08 eV per atom and 147 volumes by 2.2% on average."}, "notes": ["A learned potential took the relaxation's first steps, and DFT finished it. No distortion of lower symmetry was looked for, except any that an order of spins or orbitals brings, so the crystal may be unstable against one.", "In our tests the cohesive energies of Th to Cm missed by up to 1 eV per atom.", "A label such as Cs1 counts that element's sites, in the structure's order.", "The formation energy is relative to bcc Cs, bcc K, α-Np and O₂ molecules.", "A partly filled 5f shell has several states in r²SCAN, and a calculation can end in one that is up to 0.1 eV per atom above the lowest, with another gap and another ranking of the magnetic orders. An order of the 5f electrons can distort a crystal far more here than it really does: in our tests it strained a cubic one by 3.5%.", "The moments on neptunium are the spins alone, without the orbital moment, which opposes the spin and is usually as large or larger. The real moments on neptunium, and their order, may be quite different, or they may vanish.", "Neptunium has no stable isotope, so this crystal is radioactive.", "r²SCAN can choose the wrong magnetic order, or give one to a crystal that really has none."], "structure": {"cell": {"a": 6.13, "b": 6.133, "c": 12.188, "beta": 104.43}, "sites": [["Cs", "2a", 0.0586, 0, 0.1183], ["Cs", "2a", 0.4405, 0.0002, 0.8802], ["K", "2a", 0.2494, 0.0013, 0.4999], ["Np", "2a", 0.1591, 0.5012, 0.3192], ["Np", "2a", 0.3396, 0.5013, 0.6784], ["O", "2a", 0.0754, 0.4993, 0.1523], ["O", "2a", 0.0773, 0.239, 0.6762], ["O", "2a", 0.0782, 0.7616, 0.6753], ["O", "2a", 0.2534, 0.5038, 0.5089], ["O", "2a", 0.4, 0.2629, 0.3245], ["O", "2a", 0.4013, 0.7407, 0.3236], ["O", "2a", 0.4226, 0.4985, 0.8406]], "relaxed_in": "r²SCAN", "before_relaxation": {"source": "a calculated one from the Alexandria database", "space_group": "I4/mmm", "cell": {"a": 4.337, "c": 23.911}, "sites": [["Cs", "4e", 0, 0, 0.1899], ["K", "2a", 0, 0, 0], ["Np", "4e", 0, 0, 0.4111], ["O", "2b", 0, 0, 0.5], ["O", "4e", 0, 0, 0.3291], ["O", "8g", 0, 0.5, 0.0875]]}}, "values": {"formation_energy_eV_per_atom": -2.804, "cohesive_energy_eV_per_atom": 5.37, "band_gap_eV": 0.99, "gap_is_direct": false, "least_direct_gap_eV": 1.16, "density_g_per_cm3": 6.67, "volume_Å3_per_atom": 18.49, "magnetic_order": "antiferromagnetic", "kind_of_order_is_decided_in_this_method": true, "net_moment_μB_per_formula_unit": 0.0, "dimensions_of_bonding": 3, "is_polar": false, "nearest_neighbours_Å": {"Np–O": 1.91, "K–O": 2.99, "Cs–O": 3.09}, "neighbours": {"Cs1 and Cs2": "9 O at 3.09 to 3.30 Å", "K": "12 O at 2.99 to 3.08 Å [KO₁₂ cuboctahedron]", "Np1": "6 O at 1.97 to 2.24 Å [NpO₆ octahedron, uneven bonds]", "Np2": "6 O (2 at 1.91 to 2.00 and 4 at 2.26 to 2.27 Å, the nearest two 180° apart) [NpO₆ octahedron, uneven bonds]", "O1 and O7": "1 Np at 1.91 to 1.97 Å and 5 Cs at 3.09 to 3.30 Å", "O2, O3, O5 and O6": "2 Np at 2.07 to 2.27 Å (177 to 178° apart), 2 K at 2.99 to 3.01 Å and 2 Cs at 3.24 to 3.27 Å", "O4": "2 Np at 2.00 and 2.24 Å (179° apart) and 4 K (1 at 3.05, 1 at 3.06 and 2 at 3.08 Å)"}, "shortest_distances_of_other_pairs_Å": {"K–Np": 3.72, "Cs–Np": 3.86}}, "notes_on_the_results": {"notes": ["The crystal's structure is within 0.1 Å of space group Cmcm.", "The crystal's relaxation began in space group I4/mmm with 12 atoms in the primitive cell, and didn't keep that symmetry.", "Through its 6 O, each Np shares corners with 5 Np (Np–O–Np 177 to 179°). That count leaves out Cs and K.", "No energy above the hull was calculated in this method.", "The band gap is indirect, from the zone-boundary point k = (0.5, 0.5, 0) to Γ. The least direct gap lies at the zone-boundary point k = (0.5, 0.5, 0). r²SCAN puts the filled 5f levels of neptunium too high and the empty ones too low, so the real gap may be much wider than r²SCAN's, as it was by 1.5 to 2 eV in our tests of three dioxides. Here k is in the reciprocal axes of the conventional cell.", "The f electrons can settle in several states here, and a plain start needn't reach the lowest. So after a first relaxation and search of the magnetic orders, the DFT code searched for it, on coarse settings and with no symmetry imposed. The r²SCAN structure and order were then found again, starting from that search's orbitals. A lower state may still exist, as in a larger cell. Each search of the orbitals was also tried with a negligible U, of 10⁻⁶ eV, which can change where it ends. The crystal isn't compared with competing phases, since their orbitals weren't searched in that way. The ground state wasn't run with spin–orbit coupling, since such a run can't be started from chosen orbitals here."]}, "run_times": {"relaxation_and_ground_state": ["The learned potential PET-OMat, first guess at the structure, which DFT may not use (12 atoms): 8 s on 4 vCPUs (Intel Xeon).", "r²SCAN single point, 36 runs: from 19 s (12 atoms, 128 k-points, light settings) to 16 min (48 atoms, 12 k-points, spin-polarised, light settings) on 4 vCPUs (Intel Xeon), summing to 3.0 h.", "r²SCAN single point, 23 runs (spin-polarised): from 20 s (24 atoms, 64 k-points, light settings) to 7.6 min (24 atoms, 48 k-points) on 16 vCPUs, summing to 41 min.", "r²SCAN relaxation, 11 runs (spin-polarised): from 1.7 min (12 atoms, 243 k-points, 7 steps) to 3.3 h (24 atoms, 50 k-points, 31 steps) on 16 vCPUs (Intel Xeon), summing to 4.6 h.", "r²SCAN relaxation (24 atoms, 24 k-points, spin-polarised, 13 steps): 32 min on 4 vCPUs (Intel Xeon).", "r²SCAN search for the lowest filling of the orbitals, 6 runs (24 atoms, 9 k-points, spin-polarised, light settings): 2.1 to 7.3 min each on 4 vCPUs (Intel Xeon), summing to 22 min.", "r²SCAN relaxation, with its SCF unconverged, 3 runs (24 atoms, spin-polarised): from 15 min (96 k-points) to 43 min (50 k-points, 23 steps) on 16 vCPUs (Intel Xeon), summing to 74 min.", "r²SCAN single point with band energies, 2 runs (24 atoms, 96 k-points, spin-polarised): 12 min (bands at 185 k-points) and 12 min (bands at 44 k-points) on 16 vCPUs (Intel Xeon).", "Together these used 126 vCPU-hours."]}}